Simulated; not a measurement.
{"formula": "CuS", "space_group": "P6_3/mmc", "property": "the band gap in LAK, TASK, mTASK or HLE17, semilocal stand-ins for a hybrid", "method": {"name": "a meta-GGA made for gaps, starting from the crystal as relaxed in r²SCAN", "program": "VASP 6.6.1", "settings": {"functional": "mTASK"}, "run_in": "mTASK", "in_general": "Each meta-GGA is self-consistent on the ground state's structure and magnetic order, without spin–orbit coupling. Against measured gaps, our mean signed errors for s–p semiconductors and for insulators over 4.5 eV were: TASK +0.1 and −0.5 eV, mTASK +0.4 and +0.5, LAK −0.2 and −2.4, HLE17 −0.3 and −1.7, and r²SCAN −0.6 and −2.5. All were low for oxides with empty d shells, and TASK averaged −0.7 in oxides and fluorides. VASP gives the levels, and our own scripts find the band edges. Any check in GPAW calls Libxc through a wrapper of our own for LAK and HLE17, and makes some of its PAW files afresh."}, "values": {"band_gap_in_mTASK_in_eV": 0, "excess_of_the_least_direct_gap_over_the_band_gap_in_mTASK_in_eV": null}, "structure": {"cell": {"a": 3.771, "c": 16.34}, "sites": [["Cu", "2c", "1/3", "2/3", 0.25], ["Cu", "4f", "1/3", "2/3", 0.6071], ["S", "2d", "1/3", "2/3", 0.75], ["S", "4e", 0, 0, 0.0643]], "relaxed_in": "r²SCAN", "starting_structure": "a measured one from the Crystallography Open Database"}, "notes_on_the_results": {"notes": ["Band gap in mTASK, by VASP, on the structure that r²SCAN gave: none, so it is a metal. It was run without spin, as the ground state has no moments, so a gap that needs moments, as a Mott insulator's does, would be missed.", "Band gap in r²SCAN itself, by our DFT code in the ground state: none, so it is a metal."]}, "run_times": {"this_calculation": ["VASP, mTASK ground state and band-edge search (12 atoms, 128 k-points): 9.5 min on 16 vCPUs (AMD EPYC)."]}}